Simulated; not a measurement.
{"formula": "BaAgTe2S4", "space_group": "I-42m", "property": "relaxed structure and formation energy", "method": {"name": "r²SCAN+rVV10", "program": "dft"}, "notes": ["A learned potential took the relaxation's first steps, and DFT finished it. No distortion of lower symmetry was looked for, except any that an order of spins or orbitals brings, so the crystal may be unstable against one.", "The values with spin–orbit coupling rest on a further run, with no atom moved. All the others leave it out.", "The hull is built from a list of measured and predicted phases of these elements, in the same method. Most of those were relaxed by a learned potential and then loosely by DFT, which in a few left the potential's cell as it was.", "In our tests the cohesive energies of 22 transition metals missed by 0.4 eV per atom on average, and a compound carries its elements' errors in proportion.", "The states at the Fermi level are averaged over about 0.1 eV.", "The formation energy is relative to fcc Ag, bcc Ba, trigonal Te and orthorhombic S₈.", "Our list of phases has no other structure of this formula, so none was compared."], "structure": {"cell": {"a": 7.23, "c": 7.657}, "sites": [["Ag", "2a", 0, 0, 0], ["Ba", "2b", 0, 0, 0.5], ["Te", "4d", 0, 0.5, 0.25], ["S", "8i", 0.209, 0.209, 0.1841]], "relaxed_in": "r²SCAN+rVV10", "before_relaxation": {"source": "a calculated one from the Alexandria database", "space_group": "I-42m", "cell": {"a": 7.26, "c": 7.957}, "sites": [["Ag", "2a", 0, 0, 0], ["Ba", "2b", 0, 0, 0.5], ["Te", "4d", 0, 0.5, 0.25], ["S", "8i", 0.2089, 0.2089, 0.1805]]}}, "values": {"formation_energy_eV_per_atom": -0.623, "energy_above_hull_meV_per_atom": 84, "cohesive_energy_eV_per_atom": 3.46, "band_gap_eV": 0.0, "states_at_fermi_level_per_eV_per_atom": 0.27, "unenhanced_sommerfeld_coefficient_mJ_per_K2_per_mol_of_atoms": 0.64, "density_g_per_cm3": 5.22, "volume_Å3_per_atom": 25.01, "magnetic_order": "none", "formation_energy_with_spin_orbit_eV_per_atom": -0.623, "band_gap_with_spin_orbit_eV": 0.0, "states_at_fermi_level_with_spin_orbit_per_eV_per_atom": 0.28, "dimensions_of_bonding": 3, "is_polar": false, "nearest_neighbours_Å": {"Ag–S": 2.56, "Te–S": 2.64, "Ba–S": 3.23}, "neighbours": {"Ag": "4 S at 2.56 Å [AgS₄ tetrahedron]", "Ba": "8 S (4 at 3.23 and 4 at 3.29 Å) [BaS₈ triangular dodecahedron]", "Te": "4 S at 2.64 Å", "S": "1 Ag at 2.56 Å, 2 Te at 2.64 Å and 2 Ba at 3.23 and 3.29 Å"}, "shortest_distances_of_other_pairs_Å": {"Ag–Ba": 3.83}, "lowest_mixture_of_other_formulas": [{"formula": "BaTeS3", "space_group": "Pnma", "share_of_atoms": 0.625, "formation_energy_eV_per_atom": -1.089, "structure_is_from": "the Materials Project"}, {"formula": "Ag2TeS3", "space_group": "Cc", "share_of_atoms": 0.25, "formation_energy_eV_per_atom": -0.085, "structure_is_from": "the Materials Project"}, {"formula": "Ag2Te", "space_group": "P2_1/c", "share_of_atoms": 0.062, "formation_energy_eV_per_atom": -0.081, "structure_is_from": "the Materials Project"}, {"formula": "Te", "share_of_atoms": 0.062}], "energy_above_that_mixture_meV_per_atom": 84}, "notes_on_the_results": {"notes": ["Through its 4 S, Ag shares edges with 2 Ba, and corners with 4 Ba and 8 Te. Through its 8 S, Ba shares edges with 2 Ag and 8 Te, and corners with 4 Ag and 8 Ba. Through its 4 S, Te shares edges with 4 Ba, and corners with 4 Ag and 4 Te (Te–S–Te 151°).", "No lower state came from starting with parallel or opposed spins."], "on_the_method": {"known_error": "On compounds with a large volume per atom in our tests, it missed measured formation enthalpies by 0.06 eV per atom and volumes by 1.7% on average. Its competing phases and elements may have used any of our builds. Put on one zero, their energies agreed within 0.13 meV per atom in nine of ten, but about one magnetic run in fifty ended in another state."}}, "run_times": {"relaxation_and_ground_state": ["The learned potential PET-MAD, first guess at the structure, which DFT may not use (8 atoms): 11 s on 4 vCPUs (AMD EPYC).", "r²SCAN+rVV10 single point, 7 runs (8 atoms): from 10 s (192 k-points, light settings) to 21 s (192 k-points, spin-polarised, light settings) on 4 vCPUs (AMD EPYC), summing to 1.9 min.", "r²SCAN+rVV10 single point, 4 runs (16 atoms, 96 k-points, spin-polarised, light settings): 12 to 20 s each on 16 vCPUs, summing to 64 s.", "r²SCAN+rVV10 relaxation (8 atoms, 192 k-points, 7 steps): 13 s on 16 vCPUs (AMD EPYC).", "r²SCAN+rVV10 single point with band energies (8 atoms, 6×6×6 k-mesh, bands at 145 k-points): 22 s on 16 vCPUs (Intel Xeon).", "r²SCAN+rVV10 single point with density of states (8 atoms, 5×5×5 k-mesh, 10×10×10 k-mesh for the density of states): 12 s on 16 vCPUs (AMD EPYC).", "r²SCAN+rVV10+SOC single point with density of states (8 atoms, 5×5×5 k-mesh, 10×10×10 k-mesh for the density of states): 29 s on 16 vCPUs (Intel Xeon).", "Together these used 46 vCPU-minutes."]}}